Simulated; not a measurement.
{"formula": "Cs2Pb(TeO3)2", "space_group": "R-3m", "property": "relaxed structure and formation energy", "method": {"name": "r²SCAN", "program": "dft", "known_error": "On oxides and halides in our tests, it missed measured formation enthalpies by 0.07 eV per atom and volumes by 1% on average. Its competing phases and elements may have used any of our builds. Put on one zero, their energies agreed within 0.13 meV per atom in nine of ten, but about one magnetic run in fifty ended in another state."}, "notes": ["A learned potential took the relaxation's first steps, and DFT finished it. No distortion of lower symmetry was looked for, except any that an order of spins or orbitals brings, so the crystal may be unstable against one.", "The values with spin–orbit coupling rest on a further run, with no atom moved. All the others leave it out. In our tests on four compounds of Pb, formation energies lay 0.12 eV per atom below measured enthalpies on average without the coupling, and 0.03 below with it.", "The hull is built from a list of measured and predicted phases of these elements, in the same method. Most of those were relaxed by a learned potential and then loosely by DFT, which in a few left the potential's cell as it was.", "Without spin–orbit coupling, which lowers free atoms of Tl, Pb, Bi and Po, the cohesive energy is too high.", "The formation energy is relative to bcc Cs, fcc Pb, trigonal Te and O₂ molecules.", "Our list of phases has no other structure of this formula, so none was compared.", "The gap in r²SCAN is typically 20 to 30% too narrow, by our tests.", "With spin–orbit coupling a gap in r²SCAN is usually too narrow, so it needn't be nearer the real one than the gap without."], "values": {"formation_energy_eV_per_atom": -1.424, "energy_above_hull_meV_per_atom": 10, "cohesive_energy_eV_per_atom": 3.77, "band_gap_eV": 3.19, "gap_is_direct": false, "least_direct_gap_eV": 3.41, "density_g_per_cm3": 5.59, "volume_Å3_per_atom": 22.25, "magnetic_order": "none", "formation_energy_with_spin_orbit_eV_per_atom": -1.385, "band_gap_with_spin_orbit_eV": 2.97, "least_direct_gap_with_spin_orbit_eV": 3.33, "dimensions_of_bonding": 3, "is_polar": false, "nearest_neighbours_Å": {"Te–O": 1.87, "Pb–O": 2.58, "Cs–O": 3.12}, "neighbours": {"Cs": "9 O (3 at 3.12 and 6 at 3.42 Å), 3 Cs at 3.80 Å and 1 Te at 3.88 Å [3 more Te at 4.22 Å]", "Pb": "6 O at 2.58 Å [PbO₆ octahedron, angles 82 to 98°]", "Te": "3 O at 1.87 Å and 1 Cs at 3.88 Å", "O": "1 Te at 1.87 Å, 1 Pb at 2.58 Å (Te–O–Pb 114°) and 3 Cs (1 at 3.12 and 2 at 3.42 Å)"}, "lowest_mixture_of_other_formulas": [{"formula": "Cs2TeO3", "space_group": "P-3", "share_of_atoms": 0.545, "formation_energy_eV_per_atom": -1.616, "structure_is_by_analogy": true}, {"formula": "PbTeO3", "space_group": "P4_1", "share_of_atoms": 0.455, "formation_energy_eV_per_atom": -1.217, "structure_is_from": "the Materials Project"}], "energy_above_that_mixture_meV_per_atom": 10}, "structure": {"cell": {"a": 6.301, "c": 21.352}, "sites": [["Cs", "6c", 0, 0, 0.1926], ["Pb", "3a", 0, 0, 0], ["Te", "6c", 0, 0, 0.3741], ["O", "18h", 0.154, 0.846, 0.588]], "relaxed_in": "r²SCAN", "before_relaxation": {"source": "a calculated one, made by putting other elements into a structure from the Materials Project or the Crystallography Open Database and relaxing it with the learned potential PET-OMat", "space_group": "R-3m", "cell": {"a": 6.407, "c": 21.65}, "sites": [["Cs", "6c", 0, 0, 0.1927], ["Pb", "3a", 0, 0, 0], ["Te", "6c", 0, 0, 0.373], ["O", "18h", 0.1538, 0.8462, 0.5894]]}}, "notes_on_the_results": {"notes": ["Through its 6 O, Pb shares corners with 6 Te. Through its 3 O, Te shares corners with 3 Pb. That count leaves out Cs.", "No moments survive from a start with parallel spins.", "The band gap is indirect, from a point near k = (0.29, 0.37, 0.81) to the zone-boundary point k = (0, 0, 1.5). The least direct gap lies at the zone-boundary point k = (0.5, 0, 0.5). Here k is in the reciprocal axes of the conventional cell."]}, "run_times": {"relaxation_and_ground_state": ["The learned potential PET-MAD, first guess at the structure, which DFT may not use (11 atoms): 11 s on 4 vCPUs (Intel Xeon).", "r²SCAN single point, 3 runs (11 atoms): from 6 s (25 k-points) to 7 s (196 k-points) on 4 vCPUs, summing to 20 s.", "r²SCAN relaxation (11 atoms, 50 k-points, 5 steps): 12 s on 4 vCPUs (Intel Xeon).", "r²SCAN single point with band energies, 3 runs (11 atoms, 50 k-points): from 7 s (bands at 49 k-points) to 18 s (bands at 51 k-points) on 4 vCPUs, summing to 35 s.", "r²SCAN+SOC single point with band energies (11 atoms, 25 k-points, bands at 8 k-points): 7 s on 4 vCPUs (AMD EPYC).", "r²SCAN+SOC single point with band energies (11 atoms, 25 k-points, with a search for the band edges over many further k-points): 12 s on 16 vCPUs (Intel Xeon).", "Together these used 8.9 vCPU-minutes."]}}